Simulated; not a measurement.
{"material": "amorphous Zn₄₂Sn₃₁Ga₂₂In₅ oxide", "nominal_atomic_percent": {"Ga": 9.0, "In": 2.04, "O": 59.1, "Sn": 12.68, "Zn": 17.18}, "how_its_cells_were_made": "The learned potential PET-MAD-S 1.6 cooled 6 melts of about 99 atoms (starting temperature 3400 to 4000 K) at 76 to 87 K/ps, with its pressure corrected to DFT's, to 45% of their starting temperature, and then to 300 K in a few ps. VASP, in r²SCAN+rVV10 without spin, then relaxed each glass's atoms and volume at 0 K. Springs kept the hot anions from pairing. So fast a quench leaves more disorder than a real glass has, and the composition may really crystallise or unmix.", "cell": "Number 6 of 6. One cell's values scatter about the glass's.", "atoms_in_the_cell": {"Ga": 10, "In": 2, "O": 59, "Sn": 12, "Zn": 17}, "structure": {"method": "A learned potential's quench, last relaxed in r²SCAN+rVV10 by our DFT code.", "cubic_cell_side_angstrom": 10.513, "positions_angstrom": {"Ga": [[9.43, 8.46, 1.4], [9.49, 5.54, 3.1], [3.17, 3.92, 6.6], [8.36, 5.0, 8.2], [0.33, 3.59, 9.08], [3.26, 6.63, 5.52], [6.02, 5.42, 3.88], [9.89, 0.97, 0.16], [8.41, 6.78, 5.82], [3.19, 3.24, 9.68]], "In": [[3.67, 6.57, 9.46], [6.82, 6.27, 0.52]], "O": [[9.26, 8.41, 5.47], [3.48, 3.69, 2.56], [1.69, 10.42, 6.62], [0.27, 9.95, 4.08], [5.14, 7.64, 0.26], [10.41, 7.44, 0.04], [8.72, 0.86, 6.11], [2.0, 4.74, 5.34], [1.96, 7.68, 8.69], [10.07, 6.04, 4.99], [3.57, 5.79, 7.33], [2.84, 10.15, 4.12], [4.43, 5.46, 4.73], [5.01, 1.01, 3.1], [0.48, 2.27, 5.93], [7.92, 8.07, 0.26], [1.51, 4.21, 10.33], [0.67, 4.84, 2.47], [8.41, 4.15, 6.49], [6.14, 1.56, 5.46], [5.13, 8.57, 3.12], [5.46, 5.9, 2.15], [4.56, 8.31, 8.37], [7.09, 1.82, 8.1], [4.54, 1.74, 9.14], [0.4, 4.75, 7.62], [3.4, 2.25, 5.53], [2.92, 9.43, 1.27], [9.31, 3.71, 4.12], [2.71, 6.52, 0.85], [4.17, 8.27, 5.76], [1.63, 7.59, 6.15], [5.01, 3.68, 7.01], [6.64, 6.78, 6.52], [2.34, 2.97, 8.05], [8.23, 9.3, 2.69], [7.62, 6.38, 4.08], [8.2, 0.59, 10.15], [6.69, 9.36, 5.07], [10.16, 7.37, 2.76], [6.4, 3.65, 3.93], [9.12, 4.09, 9.55], [10.42, 1.72, 8.97], [0.11, 10.0, 1.0], [2.49, 10.24, 9.1], [9.14, 6.65, 7.64], [4.63, 10.4, 6.71], [6.57, 2.92, 1.03], [5.67, 0.16, 0.49], [7.22, 9.33, 8.23], [2.47, 7.16, 3.65], [4.37, 4.59, 10.01], [2.68, 1.92, 0.45], [6.82, 5.59, 9.04], [10.0, 9.58, 8.58], [1.29, 1.71, 3.11], [8.39, 5.36, 1.61], [9.95, 2.47, 1.18], [8.2, 1.35, 3.54]], "Sn": [[5.26, 1.74, 7.22], [0.05, 4.18, 5.74], [3.86, 7.66, 1.94], [0.58, 7.93, 4.46], [1.79, 1.1, 5.0], [7.72, 2.69, 5.14], [3.75, 0.32, 0.04], [8.7, 10.1, 4.52], [8.6, 0.42, 8.1], [4.8, 10.1, 4.46], [5.92, 8.61, 6.9], [2.9, 9.02, 7.37]], "Zn": [[0.85, 5.93, 0.8], [1.03, 8.97, 9.91], [8.97, 8.0, 9.06], [6.52, 1.79, 9.97], [4.91, 4.09, 1.33], [0.67, 6.66, 7.68], [4.56, 2.74, 3.97], [1.49, 1.16, 8.04], [9.94, 2.2, 3.06], [8.42, 3.63, 0.79], [2.47, 5.11, 3.39], [5.56, 5.42, 7.53], [1.58, 10.35, 2.41], [1.66, 3.15, 1.69], [6.94, 8.06, 3.36], [6.64, 1.32, 2.2], [6.42, 9.15, 10.15]]}}, "density": {"method": "The volume that VASP's r²SCAN+rVV10 gave after the learned potential's quench.", "known_error": "It was 4% from the measured density (root mean square) in 45 oxide glasses and dense films.", "g_per_cm3": 6.3}, "thermal_conductivity": {"method": "Calculated by the harmonic theory of Allen and Feldman, in r²SCAN+rVV10 without spin, by our plane-wave PAW DFT code. That relaxed the cell's atoms again at its volume, to 0.003 eV/Å, and found its force constants by perturbation theory, at 500 eV and Γ. They were interpolated to 4×4×4 wavevectors, with the long-ranged forces of the Born charges. A mode's diffusivity sums its couplings to the others by the heat flux, and we gave that sum's delta function a Gaussian's standard deviation of 1.1 meV, which is four spacings of the lower half of the modes. The modes have Bose–Einstein statistics, and the structure is frozen at every temperature. Anharmonicity, the long free paths of sound waves, any electrons' heat and a film's interfaces are left out.", "known_error": "It usually reads low, and it failed its check on films. For about 55 bulk oxide glasses at room temperature, it gave a median 0.8 of the measured value, and 0.65 to 1.1 for eight in ten. About a quarter of those were measured as diffusivities, which we multiplied by our own heat capacities. For 19 oxide and nitride films the median was 0.8 too, but that range was 0.5 to 1.6, and it predicted the changes between one laboratory's films no better than assuming none. In–Zn and In–Ga–Zn oxides read 0.45 to 0.75, and no oxide of Hf or Zr could be checked. Other temperatures are nearly unchecked, and the cold values can be much lower still, as Si₃N₄'s was at 100 K.", "at_300_k_w_per_m_k": 0.885, "along_x_y_and_z_at_300_k_w_per_m_k": [0.866, 0.864, 0.926], "by_temperature_w_per_m_k": {"100 K": 0.477, "150 K": 0.641, "200 K": 0.754, "250 K": 0.832, "300 K": 0.885, "400 K": 0.95, "500 K": 0.985, "600 K": 1.01}}, "dielectric_response": {"method": "Perturbation theory in r²SCAN+rVV10 by our DFT code, on a shifted 2×2×2 mesh, with the ions' part from the harmonic modes at Γ. One soft mode can dominate that part in a cell.", "known_error": "These weren't themselves checked against measurements. In 356 oxide cells both constants were a median 2% above those of a method in VASP, whose static constant erred by about 25% against measured oxides. That one was 1.6 to 1.8 times too high for five of nine films with much La or Zr, and only 0.4 to 0.6 of the four highest measured constants, those of Nb₂O₅, SrTa₂O₆, LaLuO₃ and a bismuth borate.", "electronic_dielectric_constant": 4.31, "static_dielectric_constant": 15.7, "mean_born_charges_e": {"Ga": 3.08, "In": 3.33, "O": -2.1, "Sn": 4.07, "Zn": 2.21}}, "run_times": ["r²SCAN+rVV10 relaxation, perturbation theory with a field and Allen–Feldman sums in our DFT code (100 atoms): 704 s on 16 vCPUs (AMD EPYC)."]}